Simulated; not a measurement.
{"formula": "V6Ge2B", "space_group": "P-62m", "property": "relaxed structure and formation energy", "method": {"name": "r²SCAN", "program": "dft", "known_error": "On magnetic metals in our tests, it missed measured formation enthalpies by 0.08 eV per atom and volumes by 2% on average. Its competing phases and elements may have used any of our builds. Put on one zero, their energies agreed within 0.13 meV per atom in nine of ten, but about one magnetic run in fifty ended in another state."}, "notes": ["A learned potential took the relaxation's first steps, and DFT finished it. No distortion of lower symmetry was looked for, except any that an order of spins or orbitals brings, so the crystal may be unstable against one.", "The hull is built from a list of measured and predicted phases of these elements, in the same method. Most of those were relaxed by a learned potential and then loosely by DFT, which in a few left the potential's cell as it was.", "In our tests the cohesive energies of 22 transition metals missed by 0.4 eV per atom on average, and a compound carries its elements' errors in proportion.", "The states at the Fermi level are averaged over about 0.1 eV.", "A label such as V1 counts that element's sites, in the structure's order.", "The formation energy is relative to bcc V, diamond Ge and α-rhombohedral B.", "Our list of phases has no other structure of this formula, so none was compared."], "caution": "Some of these results are doubtful; see the notes after them.", "values": {"formation_energy_eV_per_atom": -0.475, "energy_above_hull_meV_per_atom": 49, "cohesive_energy_eV_per_atom": 5.14, "band_gap_eV": 0.0, "states_at_fermi_level_per_eV_per_atom": 0.58, "unenhanced_sommerfeld_coefficient_mJ_per_K2_per_mol_of_atoms": 1.37, "density_g_per_cm3": 6.68, "volume_Å3_per_atom": 12.75, "magnetic_order": "antiferromagnetic", "kind_of_order_is_decided_in_this_method": false, "net_moment_μB_per_formula_unit": 0.0, "dimensions_of_bonding": 3, "is_polar": false, "nearest_neighbours_Å": {"V–B": 2.2, "V–Ge": 2.56}, "neighbours": {"V1": "2 B at 2.20 Å (88° apart), 2 Ge at 2.56 Å and 10 V (4 at 2.59, 2 at 2.73 and 4 at 3.05 Å)", "V2": "1 B at 2.37 Å, 8 V (4 at 2.59 and 4 at 3.05 Å) and 4 Ge at 2.61 Å", "Ge": "9 V (3 at 2.56 and 6 at 2.61 Å) and 2 Ge at 3.05 Å", "B": "9 V (6 at 2.20 and 3 at 2.37 Å) [BV₉ tricapped trigonal prism]"}, "lowest_mixture_of_other_formulas": [{"formula": "V5GeB2", "space_group": "I4/mcm", "share_of_atoms": 0.444, "formation_energy_eV_per_atom": -0.678, "structure_is_by_analogy": true}, {"formula": "V3Ge", "space_group": "Pm-3n", "share_of_atoms": 0.333, "formation_energy_eV_per_atom": -0.384, "structure_is_from": "the Materials Project"}, {"formula": "V5Ge3", "space_group": "I4/mcm", "share_of_atoms": 0.222, "formation_energy_eV_per_atom": -0.422, "structure_is_from": "the Materials Project"}], "energy_above_that_mixture_meV_per_atom": 49}, "structure": {"cell": {"a": 6.589, "c": 3.051}, "sites": [["V", "3f", 0.2395, 0, 0], ["V", "3g", 0.6408, 0, 0.5], ["Ge", "2c", "1/3", "2/3", 0], ["B", "1b", 0, 0, 0.5]], "relaxed_in": "r²SCAN", "before_relaxation": {"source": "a calculated one from the Open Quantum Materials Database", "space_group": "P-62m", "cell": {"a": 6.622, "c": 3.048}, "sites": [["V", "3f", 0.2389, 0, 0], ["V", "3g", 0.6443, 0, 0.5], ["Ge", "2c", "1/3", "2/3", 0], ["B", "1b", 0, 0, 0.5]]}}, "notes_on_the_results": {"notes": ["The magnetic order is undecided, since the lowest states are too close to rank with confidence. DFT often gives a metal weak moments that the real one lacks, so this one's may not be real."]}, "run_times": {"relaxation_and_ground_state": ["The learned potential PET-OMat, first guess at the structure, which DFT may not use (9 atoms): 10 s on 4 vCPUs (AMD EPYC).", "r²SCAN single point, 12 runs (9 atoms): from 9 s (324 k-points, light settings) to 39 s (324 k-points, spin-polarised, light settings) on 4 vCPUs (AMD EPYC), summing to 4.9 min.", "r²SCAN single point, 5 runs (spin-polarised): from 12 s (18 atoms, 162 k-points, light settings) to 50 s (18 atoms, 512 k-points) on 16 vCPUs, summing to 2.1 min.", "r²SCAN relaxation, 2 runs (9 atoms, 432 k-points, spin-polarised, 8 steps): 38 to 43 s each on 16 vCPUs (Intel Xeon).", "r²SCAN single point with band energies (18 atoms, 512 k-points, bands at 187 k-points, spin-polarised): 87 s on 16 vCPUs (AMD EPYC).", "Together these used 99 vCPU-minutes."]}}